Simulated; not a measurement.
{"formula": "BaPtF6", "space_group": "R-3m", "property": "Seebeck coefficient against doping and temperature", "of": {"carriers": "electrons"}, "method": {"name": "Boltzmann equation at a constant relaxation time, on HSE06's bands with spin–orbit coupling, as our own script fitted them to its levels and r²SCAN's", "program": "The DFT code and BoltzTraP2 26.3.1", "known_error": "In our only tests with gaps over 1 eV in r²SCAN, on three oxides and TiCoSb, whose gaps reach 2.2 eV, it fell short of all 14 measured coefficients, typically by a third."}, "notes": ["BoltzTraP2 interpolated the bands from 125 k-points that symmetry leaves distinct, and misses further points near the edges by about 1 meV.", "Each mass is that of one parabolic band with as many electrons and the same conductivity or Seebeck coefficient.", "The values without an axis are for grains of all orientations side by side.", "While one sign of carrier conducts, the coefficient depends on how the relaxation time changes with energy, and not on its length. The second set of values has scattering in proportion to the density of states, which in doped crystals missed measurements by more, nearly always falling short, and sometimes had the wrong sign.", "Doping only moves the Fermi level in the static crystal's bands, which is crude at 10²¹ per cm³. Phonon drag and polarons are left out, and whether the crystal can be so doped or so heated isn't calculated.", "The remaining notes are on the crystal's structure and ground state.", "In our tests on compounds of Rh, Ir, Pd, Pt or Au with oxygen or a halogen, the gap in r²SCAN was typically 30 to 50% narrower than HSE06's, which may itself be too wide.", "With spin–orbit coupling a gap in r²SCAN is usually too narrow, so it needn't be nearer the real one than the gap without."], "caution": "Some of these results are doubtful; see the notes after them.", "structure": {"cell": {"a": 7.488, "c": 7.263}, "sites": [["Ba", "3a", 0, 0, 0], ["Pt", "3b", 0, 0, 0.5], ["F", "18h", 0.117, 0.883, 0.6671]], "relaxed_in": "r²SCAN", "starting_structure": "a calculated one from the Open Quantum Materials Database"}, "values": {"net_doping_per_cm3": [1e+18, 1e+19, 1e+20, 1e+21], "seebeck_coefficient_microvolt_per_K": {"300 K": [-699, -503, -322, -185], "600 K": [-830, -632, -434, -243], "900 K": [-861, -663, -465, -266]}, "seebeck_coefficient_with_scattering_by_density_of_states_microvolt_per_K": {"300 K": [-534, -337, -157, -59], "600 K": [-711, -513, -319, -160], "900 K": [-794, -596, -399, -216]}, "seebeck_coefficient_by_axis_microvolt_per_K": {"a": {"300 K": [-696, -500, -320, -187], "600 K": [-829, -631, -434, -242], "900 K": [-860, -661, -463, -265]}, "c": {"300 K": [-702, -506, -323, -183], "600 K": [-830, -632, -435, -243], "900 K": [-863, -665, -466, -268]}}, "conductivity_over_relaxation_time_1e18_per_ohm_m_s": {"300 K": [0.012, 0.12, 1.1, 9.9], "600 K": [0.0089, 0.089, 0.88, 8.5], "900 K": [0.0075, 0.075, 0.75, 7.3]}, "conductivity_over_relaxation_time_by_axis_1e18_per_ohm_m_s": {"a": {"300 K": [0.0092, 0.091, 0.88, 7.7], "600 K": [0.007, 0.07, 0.7, 6.7], "900 K": [0.0059, 0.059, 0.59, 5.7]}, "c": {"300 K": [0.016, 0.16, 1.6, 14], "600 K": [0.013, 0.13, 1.3, 12], "900 K": [0.011, 0.11, 1.1, 10]}}, "fermi_level_above_the_conduction_band_bottom_eV": {"300 K": [-0.12, -0.06, 0.0, 0.08], "600 K": [-0.34, -0.22, -0.1, 0.03], "900 K": [-0.58, -0.4, -0.22, -0.04]}, "conductivity_mass_in_electron_masses": {"300 K": [2.4, 2.4, 2.5, 2.8], "600 K": [3.2, 3.2, 3.2, 3.3], "900 K": [3.7, 3.7, 3.8, 3.9]}, "seebeck_mass_in_electron_masses": {"300 K": [4.9, 5.0, 5.6, 8.4], "600 K": [6.8, 6.8, 6.8, 6.9], "900 K": [5.8, 5.8, 5.7, 5.6]}, "highest_power_factor_over_relaxation_time_1e10_W_per_m_K2_s": {"300 K": 34, "600 K": 50, "900 K": 52}, "doping_at_that_power_factor_per_cm3": {"300 K": 1e+21, "600 K": 1e+21, "900 K": 1e+21}, "seebeck_coefficient_at_that_power_factor_microvolt_per_K": {"300 K": -185, "600 K": -243, "900 K": -266}, "gap_of_these_bands_eV": 4.55}, "ground_state": {"method": "r²SCAN", "program": "dft", "energy_above_hull_meV_per_atom": 5, "magnetic_order": "none"}, "notes_on_the_results": {"notes": ["The bands are r²SCAN's, corrected by a fit to HSE06's own levels at 51 k-points. Near the edges the fit misses a point that is left out of it by about 1 meV, on average.", "The bands have a gap of 4.55 eV, against a gap of 2.87 eV in r²SCAN with spin–orbit coupling.", "Within 0.3 eV of their bottom, the conduction bands have minima at Γ (one valley), at Γ (one valley, 0.12 eV higher) and at the zone-boundary point k = (0, 1, 0.5) (one valley, 0.22 eV higher). Here k is in the reciprocal axes of the conventional cell. Valleys with a barrier of under 15 meV between them count as one.", "The highest power factor is sought among the dopings of 10¹⁷ to 10²¹ per cm³ that give the coefficient the carriers' own sign, and leave the Fermi level within 0.5 eV of the gap. At 300, 600 and 900 K it is still rising at one of those limits.", "The remaining notes are on the crystal's structure and ground state.", "The crystal lies 5 meV per atom above another structure of this formula, one from OQMD in space group R-3."]}, "run_times": {"this_property": ["r²SCAN+SOC single point with band energies, 2 runs (8 atoms, 100 k-points): 6 s (bands at 40 k-points) and 16 s (bands at 125 k-points) on 16 vCPUs (AMD EPYC).", "r²SCAN+SOC single point with band energies (8 atoms, 100 k-points, bands at 12 k-points): 15 s on 4 vCPUs (AMD EPYC).", "Gaussian-process model of a hybrid's correction to the bands, 3 runs: 1 to 2 s each on 4 vCPUs (Intel Xeon), summing to 4 s.", "HSE06+SOC single point with band energies, 2 runs (8 atoms, 54 k-points, light settings): 79 s (bands at 22 k-points) and 86 s (bands at 17 k-points) on 16 vCPUs (AMD EPYC).", "BoltzTraP2, band interpolation and Boltzmann transport (8 atoms, 5 bands, 125 irreducible k-points): 4 s on 4 vCPUs (Intel Xeon).", "BoltzTraP2, band interpolation and search for valleys (8 atoms, 5 bands, 125 irreducible k-points): 2 s on 4 vCPUs (Intel Xeon).", "Together these used 52 vCPU-minutes."]}}